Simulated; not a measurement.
{"formula": "Sc5ZnIn4", "space_group": "P4/mmm", "property": "Bader charges", "method": {"name": "r²SCAN, with Bader's analysis of the density", "program": "our DFT code", "known_error": "In our tests on over 100 crystals, our DFT code's and VASP's mean charges of an element differed by 0.01 e in the median, and by about 0.3 e at most, in perchlorates, where our DFT code's match a calculation with all the electrons."}, "notes": ["Sites are numbered by element in the order of the structure's list, and are given only where an element's atoms differ by 0.05 e or more.", "A Bader charge is not an oxidation state: in a salt it's usually smaller, and in an alloy it also counts how the atoms share the space.", "Our own script averages the atoms' charges, and gives any maximum of the density on a bond between two like atoms of a non-metal or metalloid to those atoms.", "Electrons between the atoms, as in an electride, count as an atom's unless the density has a maximum there.", "The remaining notes are on the crystal's structure and ground state.", "r²SCAN can give a metal moments that are too large, or that the real one lacks, and can choose the wrong order."], "caution": "The crystal's structure or ground state is in some doubt; see the notes after the results.", "structure": {"cell": {"a": 3.306, "c": 19.715}, "sites": [["Sc", "1a", 0, 0, 0], ["Sc", "2g", 0, 0, 0.2099], ["Sc", "2g", 0, 0, 0.416], ["Zn", "1d", 0.5, 0.5, 0.5], ["In", "2h", 0.5, 0.5, 0.1051], ["In", "2h", 0.5, 0.5, 0.314]], "relaxed_in": "r²SCAN", "starting_structure": "a calculated one from the Alexandria database"}, "values": {"mean_charges_e": {"Sc": 1.3, "Zn": -1.39, "In": -1.28}, "charges_of_unlike_sites_e": {"Sc1": 1.28, "Sc2": 1.27, "Sc3": 1.35}, "mean_basin_volumes_Å3": {"Sc": 13.5, "Zn": 24.1, "In": 31.0}}, "ground_state": {"method": "r²SCAN", "program": "our DFT code", "energy_above_hull_meV_per_atom": 11, "magnetic_order": "antiferromagnetic", "kind_of_order_is_decided_in_this_method": false}, "notes_on_the_results": {"notes": ["The remaining notes are on the crystal's structure and ground state.", "The magnetic order is undecided, since the lowest states are too close to rank with confidence."]}, "run_times": {"this_property": ["Our DFT code, r²SCAN single point with Bader charges (20 atoms, 242 k-points, spin-polarised): 58 s on 16 vCPUs (AMD EPYC)."]}}